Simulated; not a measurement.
{"material": "amorphous Ti₀.₉Zr₀.₁O₂ on monolayer MoS₂", "family": "amorphous insulators on monolayer channels", "design": {"channel": "MoS2", "host": "Ti", "guest": "Zr", "share": 0.1, "nitrogen": 0}, "what": "one periodic stack of amorphous Ti₀.₉Zr₀.₁O₂ and monolayer MoS₂, with two interfaces", "formula": "Mo12Ti34Zr4H8O80S24", "method": "A stack is periodic, with one perfect trigonal prismatic sheet of 12 formula units between the two faces of a film of the insulator. The film was melted and quenched alone by the learned potential PET-MAD, with every mass set to 25 u, and four hydrogens on each face, which extra anions balance (two H₂O in an oxide). Restraints kept it within 21 Å, the anions apart, and each hydrogen on an anion near its face. That potential, with D3's dispersion, laid the sheet on the film and set the stack's height. Then r²SCAN+rVV10 relaxed its atoms for up to about eight steps at Γ, and r²SCAN at one other k-point lined up the sheet and the film's middle by the potentials at their atoms. The insulator's edges are medians over 6 cells of the glass alone, which PET-MAD quenched and r²SCAN relaxed. They are from PBE0 with 1/ε∞ of exact exchange, in one snapshot of PET-MAD's zero-point and 300 K vibrations. The sheet is cut from the 2H crystal, as r²SCAN+rVV10 relaxes that. Its edges are the free sheet's in HSE06, each moved as spin–orbit coupling moves r²SCAN's. The code is our DFT code, but for the crystal, the spin–orbit shifts and the glass's ε∞, which are VASP's.", "check_against_measurements": {"summary": "This method failed its check, against 20 barriers for holes by photoemission on MoS₂ and WS₂ of one or more layers. A change of insulator was 1.31 eV off (root mean square), where 0.5 was allowed and predicting no change gives 1.28. The values were 1.0 eV off, and the worst, one each of TiO₂ and ZnO, 2.5 eV. Three changes of channel on silica were 0.95 eV off, against 0.57. Six conduction edges by internal photoemission were from 0.4 eV too low to 1.4 eV too high. These figures are from before hydrogen was tethered to the anions in the melt. The channel's gap, which the barrier for electrons subtracts, is unchecked, as are the density, the permittivity and the bonds.", "properties": {}}, "caveats": ["The barriers rest on the dipoles of the film's faces, which the potential and the assumed amount of hydrogen set, and the standard errors leave that out. The potential feels no long-range field, and nothing keeps a film unpolarised. So a stack's barriers are for the film's middle, between faces whose own can differ by 2 eV. An insulator that is grown on a sheet may meet it quite differently, and its screening of the sheet's gap isn't included.", "A stack has a gap if r²SCAN gives it over 0.3 eV at its one k-point. The others are averaged in, and the mean is unsound if they are the majority.", "By our own rule, a cell is partly crystallised if its cations' strongest Bragg peak is over half a perfect crystal's. Glassy ones have 0.15 to 0.4 of it, and some lie between.", "The hybrid's gaps of these glasses can miss those of real films by about 2 eV either way. Silica's is 9.9 eV against a measured 8.9 (Afanas'ev and Stesmans, 2000).", "The quick quench leaves defects in some films, such as molecules of water, or silicon with under four anions."], "against_photoemission": "This very pair wasn't compared. In the check's TiO₂ on monolayer MoS₂, the barrier for holes is within 0.1 eV of one group's measured value. In the check's TiO₂ on multilayer MoS₂, the barrier for holes is 2.49 eV above one group's measured value. Those two groups' measurements conflict by about 2.5 eV, once the calculated change with thickness is allowed for. This design may miss by another amount.", "this_stack": {"electron_barrier_ev": 0.45, "hole_barrier_ev": 2.297, "r2scan_gap_at_one_k_point_ev": 1.704}, "mean_of_all_stacks": {"electron_barrier_ev": 0.521, "hole_barrier_ev": 2.227, "percent_with_a_gap": 100.0}, "partly_crystallised": false, "strongest_bragg_peak_of_the_cations": 0.233, "closest_pair_across_without_hydrogen": {"atoms": "S–O", "angstrom": 3.02}, "hydrogens_on_no_anion": 0, "oxygens_with_two_or_more_hydrogens": 1, "quench_ps": 13.8, "structure_from_learned_potential": {"lattice_angstrom": [[11.0, 0.0, 0.0], [-5.5, 9.526, 0.0], [0.0, 0.0, 24.643]], "sites_fractional": [["Mo", 0.1679, 0.6658, 0.0654], ["S", 0.8347, 0.3327, 0.0023], ["S", 0.8347, 0.3324, 0.1284], ["Mo", 0.3351, 0.999, 0.0656], ["S", 0.0014, 0.6654, 0.0024], ["S", 0.0016, 0.666, 0.1285], ["Mo", 0.1672, 0.1648, 0.0658], ["S", 0.835, 0.8321, 0.0024], ["S", 0.837, 0.8343, 0.1275], ["Mo", 0.3347, 0.4995, 0.0657], ["S", 0.0016, 0.1655, 0.0022], ["S", 0.0008, 0.1659, 0.1284], ["Mo", 0.5017, 0.8324, 0.0654], ["S", 0.1685, 0.4999, 0.0024], ["S", 0.1674, 0.4989, 0.1282], ["Mo", 0.5029, 0.3328, 0.0658], ["S", 0.1686, 0.9994, 0.0025], ["S", 0.1683, 0.9988, 0.1287], ["Mo", 0.6689, 0.6654, 0.0657], ["S", 0.3346, 0.332, 0.0037], ["S", 0.335, 0.3327, 0.1288], ["Mo", 0.8348, 0.9995, 0.0651], ["S", 0.5023, 0.6653, 0.0028], ["S", 0.5017, 0.6663, 0.1287], ["Mo", 0.6683, 0.1655, 0.0653], ["S", 0.3348, 0.8323, 0.0023], ["S", 0.3348, 0.8319, 0.1286], ["Mo", 0.8352, 0.4992, 0.0656], ["S", 0.5019, 0.1663, 0.0025], ["S", 0.5021, 0.1658, 0.1287], ["Mo", 0.0025, 0.8324, 0.0653], ["S", 0.6692, 0.4992, 0.0026], ["S", 0.6693, 0.4996, 0.129], ["Mo", 0.0011, 0.3321, 0.0651], ["S", 0.668, 0.9991, 0.0022], ["S", 0.6683, 0.9994, 0.1282], ["Ti", 0.3179, 0.2067, 0.556], ["O", 0.5393, 0.0516, 0.6006], ["O", 0.3153, 0.4353, 0.3179], ["Ti", 0.0466, 0.9844, 0.3612], ["Ti", 0.9586, 0.632, 0.3592], ["O", 0.263, 0.8775, 0.8016], ["Ti", 0.5444, 0.6781, 0.4193], ["O", 0.5444, 0.8795, 0.4121], ["Zr", 0.2926, 0.6707, 0.6731], ["Zr", 0.5266, 0.7197, 0.8066], ["O", 0.6818, 0.6799, 0.8294], ["Ti", 0.7203, 0.8822, 0.5591], ["O", 0.9997, 0.9881, 0.4458], ["O", 0.3906, 0.7214, 0.7468], ["O", 0.2879, 0.7915, 0.4865], ["O", 0.4326, 0.5663, 0.5154], ["Ti", 0.9655, 0.1691, 0.7125], ["O", 0.5527, 0.8403, 0.5284], ["Ti", 0.7596, 0.8502, 0.672], ["O", 0.0609, 0.2828, 0.5167], ["O", 0.3631, 0.0576, 0.5231], ["O", 0.8339, 0.991, 0.7255], ["O", 0.1178, 0.0593, 0.5636], ["O", 0.0979, 0.6042, 0.6963], ["Ti", 0.9482, 0.4509, 0.672], ["O", 0.8965, 0.2929, 0.7111], ["O", 0.8298, 0.1501, 0.4035], ["Ti", 0.4192, 0.9073, 0.7658], ["O", 0.1036, 0.2384, 0.7643], ["Ti", 0.0379, 0.0998, 0.506], ["O", 0.6182, 0.0907, 0.4794], ["O", 0.2727, 0.4763, 0.6934], ["Ti", 0.3579, 0.8169, 0.4083], ["O", 0.128, 0.3838, 0.4169], ["O", 0.8372, 0.0451, 0.5131], ["O", 0.8547, 0.818, 0.5312], ["Ti", 0.9793, 0.3808, 0.5453], ["O", 0.3958, 0.2897, 0.7321], ["O", 0.7221, 0.5383, 0.5538], ["O", 0.1558, 0.9847, 0.7177], ["O", 0.6627, 0.7226, 0.605], ["O", 0.3165, 0.9451, 0.3808], ["O", 0.1185, 0.04, 0.8288], ["O", 0.1786, 0.5368, 0.5135], ["O", 0.2423, 0.2362, 0.4899], ["O", 0.6564, 0.7159, 0.7264], ["Ti", 0.8619, 0.7819, 0.4557], ["Ti", 0.2832, 0.3675, 0.7421], ["Zr", 0.9166, 0.7094, 0.5844], ["O", 0.4756, 0.4023, 0.8949], ["O", 0.7672, 0.3044, 0.5537], ["O", 0.9147, 0.8425, 0.6503], ["Ti", 0.7558, 0.6524, 0.7708], ["Ti", 0.7352, 0.7451, 0.3124], ["O", 0.0706, 0.6929, 0.3025], ["O", 0.0731, 0.7993, 0.5108], ["O", 0.1816, 0.1678, 0.371], ["O", 0.0668, 0.1423, 0.6594], ["Ti", 0.6659, 0.4489, 0.3921], ["Ti", 0.1181, 0.9086, 0.7844], ["O", 0.7541, 0.976, 0.622], ["O", 0.723, 0.8362, 0.4453], ["Ti", 0.2461, 0.8745, 0.312], ["O", 0.6737, 0.6089, 0.4291], ["Ti", 0.3651, 0.6999, 0.5361], ["O", 0.8714, 0.9213, 0.3308], ["O", 0.9751, 0.5632, 0.5495], ["O", 0.3169, 0.0988, 0.6293], ["O", 0.3922, 0.6318, 0.6087], ["O", 0.3617, 0.9438, 0.2537], ["O", 0.5561, 0.4778, 0.6445], ["O", 0.7795, 0.6098, 0.3334], ["O", 0.3313, 0.358, 0.5867], ["O", 0.3807, 0.4862, 0.799], ["O", 0.1388, 0.9583, 0.3062], ["O", 0.1765, 0.3465, 0.8918], ["Ti", 0.249, 0.4177, 0.4742], ["O", 0.3784, 0.8887, 0.6847], ["Ti", 0.5524, 0.2906, 0.7517], ["O", 0.5181, 0.3388, 0.3511], ["O", 0.5382, 0.2583, 0.8266], ["O", 0.551, 0.9122, 0.811], ["Ti", 0.7747, 0.4475, 0.5033], ["Ti", 0.654, 0.4069, 0.6198], ["O", 0.4313, 0.6507, 0.879], ["Ti", 0.3609, 0.4641, 0.8745], ["Ti", 0.4578, 0.0752, 0.6615], ["O", 0.3995, 0.4388, 0.4239], ["O", 0.9871, 0.8, 0.3924], ["Ti", 0.9339, 0.34, 0.3975], ["Ti", 0.2363, 0.8845, 0.5507], ["O", 0.9451, 0.7551, 0.7772], ["Ti", 0.4835, 0.5425, 0.5888], ["O", 0.5692, 0.6912, 0.3476], ["O", 0.2875, 0.7666, 0.5877], ["O", 0.4983, 0.0951, 0.7413], ["O", 0.322, 0.7471, 0.3359], ["Ti", 0.5654, 0.1474, 0.5388], ["Zr", 0.219, 0.5318, 0.3473], ["Ti", 0.713, 0.0134, 0.4499], ["O", 0.9291, 0.4133, 0.47], ["O", 0.0221, 0.4001, 0.6162], ["O", 0.0151, 0.402, 0.3326], ["Ti", 0.3462, 0.3277, 0.3636], ["O", 0.1069, 0.6312, 0.4056], ["O", 0.5223, 0.288, 0.5634], ["O", 0.7002, 0.4692, 0.7569], ["O", 0.8433, 0.5321, 0.6439], ["O", 0.1927, 0.5555, 0.2549], ["O", 0.8251, 0.4316, 0.3756], ["O", 0.6961, 0.7327, 0.2415], ["O", 0.6089, 0.2677, 0.6717], ["Ti", 0.1156, 0.0065, 0.6492], ["O", 0.1167, 0.8436, 0.6116], ["Ti", 0.076, 0.6356, 0.4801], ["O", 0.6344, 0.3481, 0.4569], ["O", 0.8837, 0.6113, 0.4597], ["O", 0.3486, 0.6292, 0.4226], ["H", 0.2771, 0.6201, 0.2358], ["H", 0.7587, 0.7792, 0.2114], ["H", 0.1326, 0.5975, 0.2553], ["H", 0.4485, 0.9425, 0.2531], ["H", 0.1397, 0.2465, 0.8934], ["H", 0.5128, 0.3548, 0.8713], ["H", 0.4799, 0.1636, 0.8392], ["H", 0.1034, 0.1112, 0.8114]]}, "structure_after_r2scan": {"lattice_angstrom": [[11.0, 0.0, 0.0], [-5.5, 9.526, 0.0], [0.0, 0.0, 24.643]], "sites_fractional": [["Mo", 0.16, 0.6628, 0.0657], ["S", 0.8263, 0.3295, 0.0023], ["S", 0.8266, 0.3291, 0.1291], ["Mo", 0.3269, 0.996, 0.066], ["S", 0.9932, 0.6625, 0.0023], ["S", 0.9937, 0.6626, 0.1293], ["Mo", 0.1594, 0.1619, 0.0664], ["S", 0.8265, 0.8287, 0.0026], ["S", 0.828, 0.8305, 0.1282], ["Mo", 0.3263, 0.4958, 0.0662], ["S", 0.9935, 0.1623, 0.0024], ["S", 0.9925, 0.1627, 0.1292], ["Mo", 0.4932, 0.8289, 0.0657], ["S", 0.1602, 0.4967, 0.0025], ["S", 0.159, 0.4955, 0.1287], ["Mo", 0.4935, 0.3294, 0.0662], ["S", 0.1605, 0.9962, 0.0026], ["S", 0.1605, 0.9955, 0.1296], ["Mo", 0.6597, 0.6618, 0.0662], ["S", 0.3257, 0.3284, 0.0037], ["S", 0.3263, 0.329, 0.1298], ["Mo", 0.8263, 0.9964, 0.0656], ["S", 0.4937, 0.6618, 0.003], ["S", 0.4927, 0.6625, 0.1295], ["Mo", 0.6597, 0.1625, 0.0657], ["S", 0.3269, 0.8295, 0.0023], ["S", 0.3268, 0.8286, 0.1291], ["Mo", 0.8266, 0.496, 0.066], ["S", 0.4931, 0.1631, 0.0025], ["S", 0.4936, 0.1624, 0.1294], ["Mo", 0.9944, 0.8294, 0.0658], ["S", 0.6599, 0.4957, 0.0027], ["S", 0.6603, 0.4957, 0.1297], ["Mo", 0.9931, 0.3292, 0.0655], ["S", 0.6595, 0.9958, 0.0022], ["S", 0.6596, 0.9958, 0.1291], ["Ti", 0.3216, 0.2068, 0.5538], ["O", 0.5426, 0.0512, 0.6023], ["O", 0.317, 0.434, 0.3193], ["Ti", 0.0435, 0.9819, 0.3611], ["Ti", 0.9589, 0.6304, 0.3576], ["O", 0.2619, 0.8718, 0.8009], ["Ti", 0.5442, 0.6725, 0.4215], ["O", 0.5482, 0.8893, 0.411], ["Zr", 0.2945, 0.668, 0.6719], ["Zr", 0.5261, 0.7176, 0.8069], ["O", 0.6811, 0.6769, 0.8277], ["Ti", 0.7252, 0.8856, 0.5578], ["O", 0.9976, 0.9848, 0.4448], ["O", 0.3937, 0.7202, 0.7454], ["O", 0.2921, 0.7923, 0.4864], ["O", 0.4429, 0.5764, 0.512], ["Ti", 0.9715, 0.1731, 0.7118], ["O", 0.5558, 0.8483, 0.5298], ["Ti", 0.7666, 0.8555, 0.6714], ["O", 0.067, 0.2844, 0.5174], ["O", 0.3686, 0.0591, 0.5235], ["O", 0.8387, 0.9948, 0.7247], ["O", 0.1224, 0.0625, 0.5633], ["O", 0.1017, 0.606, 0.6976], ["Ti", 0.952, 0.4551, 0.6723], ["O", 0.9006, 0.295, 0.71], ["O", 0.8359, 0.1524, 0.4033], ["Ti", 0.4184, 0.9041, 0.765], ["O", 0.1069, 0.2386, 0.7643], ["Ti", 0.0419, 0.0998, 0.5048], ["O", 0.628, 0.0979, 0.4802], ["O", 0.2727, 0.4737, 0.6923], ["Ti", 0.3624, 0.8202, 0.408], ["O", 0.1323, 0.386, 0.4174], ["O", 0.8421, 0.0471, 0.5118], ["O", 0.8608, 0.8199, 0.5306], ["Ti", 0.984, 0.383, 0.5459], ["O", 0.4001, 0.2897, 0.7324], ["O", 0.7244, 0.5395, 0.5548], ["O", 0.1612, 0.9878, 0.7178], ["O", 0.6693, 0.726, 0.6035], ["O", 0.3126, 0.9445, 0.3812], ["O", 0.1209, 0.0375, 0.8295], ["O", 0.1838, 0.5378, 0.5133], ["O", 0.2428, 0.2308, 0.4873], ["O", 0.6628, 0.7171, 0.724], ["Ti", 0.8612, 0.7792, 0.4549], ["Ti", 0.2858, 0.3662, 0.7414], ["Zr", 0.9218, 0.7117, 0.5844], ["O", 0.4623, 0.3934, 0.8932], ["O", 0.7728, 0.3065, 0.5551], ["O", 0.9211, 0.8473, 0.6493], ["Ti", 0.758, 0.6528, 0.7692], ["Ti", 0.7317, 0.7409, 0.3123], ["O", 0.0729, 0.691, 0.3017], ["O", 0.0791, 0.8007, 0.5115], ["O", 0.1789, 0.1663, 0.3712], ["O", 0.0744, 0.1484, 0.6588], ["Ti", 0.6657, 0.4465, 0.3913], ["Ti", 0.1208, 0.9083, 0.7844], ["O", 0.7607, 0.9801, 0.6205], ["O", 0.718, 0.8318, 0.4483], ["Ti", 0.2475, 0.8761, 0.3124], ["O", 0.6769, 0.6071, 0.4289], ["Ti", 0.3704, 0.7023, 0.5351], ["O", 0.8661, 0.9161, 0.3319], ["O", 0.9789, 0.5641, 0.5499], ["O", 0.3206, 0.1033, 0.6291], ["O", 0.3976, 0.6312, 0.6072], ["O", 0.3647, 0.9501, 0.2552], ["O", 0.5549, 0.4781, 0.6438], ["O", 0.7777, 0.6056, 0.3329], ["O", 0.3393, 0.3641, 0.58], ["O", 0.3796, 0.4857, 0.7981], ["O", 0.1332, 0.9538, 0.3065], ["O", 0.1669, 0.353, 0.8895], ["Ti", 0.251, 0.4174, 0.4747], ["O", 0.3767, 0.8871, 0.6843], ["Ti", 0.5565, 0.2907, 0.7525], ["O", 0.5165, 0.334, 0.3513], ["O", 0.5457, 0.2603, 0.8274], ["O", 0.551, 0.9108, 0.8101], ["Ti", 0.7766, 0.4473, 0.5041], ["Ti", 0.6562, 0.4083, 0.621], ["O", 0.4299, 0.6491, 0.8778], ["Ti", 0.3522, 0.4606, 0.8737], ["Ti", 0.4577, 0.0747, 0.6627], ["O", 0.4014, 0.4383, 0.4246], ["O", 0.9841, 0.7959, 0.392], ["Ti", 0.9382, 0.3426, 0.3981], ["Ti", 0.2415, 0.8852, 0.5515], ["O", 0.947, 0.7579, 0.775], ["Ti", 0.4948, 0.5486, 0.5861], ["O", 0.5689, 0.6891, 0.3497], ["O", 0.2896, 0.7644, 0.5876], ["O", 0.4987, 0.0937, 0.7412], ["O", 0.3228, 0.7494, 0.3364], ["Ti", 0.5703, 0.147, 0.5407], ["Zr", 0.2231, 0.534, 0.3469], ["Ti", 0.7158, 0.0158, 0.4493], ["O", 0.9333, 0.4156, 0.471], ["O", 0.032, 0.4112, 0.6164], ["O", 0.019, 0.4047, 0.3331], ["Ti", 0.3456, 0.3246, 0.3645], ["O", 0.1046, 0.6293, 0.4059], ["O", 0.5288, 0.2889, 0.5635], ["O", 0.7038, 0.4703, 0.7544], ["O", 0.8468, 0.5362, 0.644], ["O", 0.2009, 0.5575, 0.2551], ["O", 0.8263, 0.4308, 0.3762], ["O", 0.6917, 0.7278, 0.2418], ["O", 0.6109, 0.2687, 0.6724], ["Ti", 0.1209, 0.0102, 0.6495], ["O", 0.1224, 0.8465, 0.6118], ["Ti", 0.0799, 0.6371, 0.4804], ["O", 0.6375, 0.3509, 0.4571], ["O", 0.8866, 0.6134, 0.4622], ["O", 0.3511, 0.6318, 0.4221], ["H", 0.2844, 0.6179, 0.2344], ["H", 0.749, 0.7768, 0.2105], ["H", 0.1399, 0.5981, 0.2529], ["H", 0.4627, 0.9779, 0.2537], ["H", 0.1163, 0.2561, 0.9007], ["H", 0.5053, 0.3495, 0.8709], ["H", 0.5094, 0.1682, 0.8428], ["H", 0.105, 0.1097, 0.8134]]}, "definitions": "The barrier for holes is the channel's valence edge less the insulator's, and that for electrons is the insulator's conduction edge less the channel's. By our own rule, the glass's valence edge passes over one filled level for every 20 anions, which in oxides usually puts it 0.2 to 0.7 eV under the highest, and with nitrogen can put it further. Its conduction edge passes over up to as many empty levels that are spread over fewer than ten atoms.", "run_times": ["r²SCAN and HSE06 on the channel in our DFT code, 2 runs (3 to 12 atoms): 8 to 30 s each on 16 vCPUs (AMD EPYC, Intel Xeon).", "melt, quench and vibrations of the glass with PET-MAD, 6 runs (102 atoms): 1,871 to 3,181 s each on 4 vCPUs (AMD EPYC).", "r²SCAN relaxation of the glass in our DFT code, 6 runs (102 atoms): 281 to 571 s each on 16 vCPUs (AMD EPYC, Intel Xeon).", "levels of the glass in our DFT code, once with HSE06 and twice with dielectric-dependent PBE0, 6 runs (102 atoms): 290 to 470 s each on 16 vCPUs (AMD EPYC, Intel Xeon).", "melt and quench of the film with PET-MAD, 16 runs (126 atoms): 878 to 4,429 s each on 4 vCPUs (AMD EPYC, Intel Xeon).", "relaxation of the sheet on the film with PET-MAD and D3, 16 runs (162 atoms): 410 to 1,611 s each on 4 vCPUs (AMD EPYC, Intel Xeon).", "r²SCAN+rVV10 relaxation of the stack in our DFT code, 15 runs (162 atoms): 62 to 128 s each on 16 vCPUs (AMD EPYC, Intel Xeon).", "r²SCAN+rVV10 relaxation of the stack in our DFT code, with no result as it stopped with an error, 2 runs: 146 to 153 s each on 16 vCPUs (AMD EPYC)."]}